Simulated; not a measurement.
{"formula": "PtCu", "space_group": "P4/mmm", "property": "relaxed structure and formation energy", "method": {"name": "r²SCAN", "program": "our DFT code", "known_error": "On alloys and other crystals with few anions or none in our tests, it missed measured formation enthalpies by 0.05 eV per atom and volumes by 1.5% on average. Its competing phases and elements may have used any of our builds. Put on one zero, their energies agreed within 0.13 meV per atom in nine of ten, but about one magnetic run in fifty ended in another state."}, "notes": ["A learned potential took the relaxation's first steps, and DFT finished it. No distortion of lower symmetry was looked for, except any that an order of spins or orbitals brings, so the crystal may be unstable against one.", "The values with spin–orbit coupling rest on a further run, with no atom moved. All the others leave it out. In our tests on six compounds, our DFT code and VASP differed by 0.01 eV per atom on average in the coupling's effect on the formation energy.", "The hull is built from a list of measured and predicted phases of these elements, in the same method. Most of those were relaxed by a learned potential and then loosely by DFT, which in a few left the potential's cell as it was.", "In our tests the cohesive energies of 22 transition metals missed by 0.4 eV per atom on average, and a compound carries its elements' errors in proportion.", "The states at the Fermi level are averaged over about 0.1 eV.", "The formation energy is relative to fcc Pt and fcc Cu."], "structure": {"cell": {"a": 2.75, "c": 3.566}, "sites": [["Pt", "1a", 0, 0, 0], ["Cu", "1d", 0.5, 0.5, 0.5]], "relaxed_in": "r²SCAN", "before_relaxation": {"source": "a calculated one from the Alexandria database", "space_group": "P4/mmm", "cell": {"a": 2.76, "c": 3.657}, "sites": [["Pt", "1a", 0, 0, 0], ["Cu", "1d", 0.5, 0.5, 0.5]]}}, "values": {"formation_energy_eV_per_atom": -0.153, "energy_above_hull_meV_per_atom": 31, "cohesive_energy_eV_per_atom": 4.94, "band_gap_eV": 0.0, "states_at_fermi_level_per_eV_per_atom": 0.79, "unenhanced_sommerfeld_coefficient_mJ_per_K2_per_mol_of_atoms": 1.87, "density_g_per_cm3": 15.93, "volume_Å3_per_atom": 13.48, "magnetic_order": "none", "formation_energy_with_spin_orbit_eV_per_atom": -0.14, "band_gap_with_spin_orbit_eV": 0.0, "states_at_fermi_level_with_spin_orbit_per_eV_per_atom": 0.76, "dimensions_of_bonding": 3, "is_polar": false, "nearest_neighbours_Å": {"Pt–Cu": 2.64}, "neighbours": {"Pt": "8 Cu at 2.64 Å and 4 Pt at 2.75 Å [cuboctahedron]", "Cu": "8 Pt at 2.64 Å and 4 Cu at 2.75 Å [cuboctahedron]"}, "lowest_mixture_of_other_formulas": [{"formula": "Pt5Cu3", "space_group": "R-3m", "share_of_atoms": 0.571, "formation_energy_eV_per_atom": -0.161, "structure_is_from": "Alexandria"}, {"formula": "PtCu2", "space_group": "I4_1/amd", "share_of_atoms": 0.429, "formation_energy_eV_per_atom": -0.159, "structure_is_from": "Alexandria"}], "energy_above_that_mixture_meV_per_atom": 7}, "measured": ["Measured on CuPt (Fm-3m): Sommerfeld coefficient 0.825 mJ/(K²·mol of atoms) (disordered).", "Measured on PtCu (hongshiite, R-3m): density 15.75 g/cm³.", "Measured on PtCu (rhombohedral mineral, R-3m): density 15.63 g/cm³ (calculated from X-ray cell)."], "notes_on_the_results": {"notes": ["The crystal lies 31 meV per atom above another structure of this formula, one from the Materials Project in space group R-3m. That structure has a formation energy of −0.184 eV per atom and 13.6 Å³ per atom, and is listed with 2 atoms in its primitive cell. On its own mesh of k-points, that structure's gap is zero in r²SCAN. The Materials Project or the COD lists a sample in that space group.", "No lower state came from starting with parallel spins."]}, "run_times": {"relaxation_and_ground_state": ["The learned potential PET-MAD, first guess at the structure, which DFT may not use (2 atoms): 19 s on 4 vCPUs (Intel Xeon).", "Our DFT code, r²SCAN single point, 4 runs (2 atoms): from 4 s (1,936 k-points, light settings) to 11 s (1,936 k-points, spin-polarised, light settings) on 4 vCPUs (Intel Xeon), summing to 27 s.", "Our DFT code, r²SCAN relaxation, 2 runs (2 atoms): 8 s (3,240 k-points, 4 steps) and 16 s (7,514 k-points, 6 steps) on 4 vCPUs (Intel Xeon).", "Our DFT code, r²SCAN single point with band energies (2 atoms, 1,568 k-points, bands at 648 k-points): 11 s on 4 vCPUs (Intel Xeon).", "Our DFT code, r²SCAN single point with density of states (2 atoms, 5,324 k-points): 20 s on 4 vCPUs (Intel Xeon).", "Our DFT code, r²SCAN+SOC single point with density of states (2 atoms, 5,324 k-points): 14 s on 16 vCPUs (Intel Xeon).", "Together these used 10 vCPU-minutes."]}}